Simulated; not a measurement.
{"formula": "Sc2Pd9Bi", "space_group": "P4/mmm", "property": "optical response and colour of a metal", "method": {"name": "r²SCAN", "program": "dft", "known_error": "In our tests on 21 metals, its reflectance near 633 nm missed the measured one by 4 percentage points in the median, but by 19 to 28 in copper, TiN and AuAl₂, and in an earlier test by 38 in VN."}, "notes": ["The spectrum is that of independent particles, without local fields or spin–orbit coupling. The free electrons' damping isn't calculated, but taken as 0.1 eV. The transitions between bands are smeared by 0.1 eV, and their lifetimes, which would smooth peaks and dips, are left out.", "A reflectance is a flat surface's at normal incidence, and the colour is that of its mirror reflection in daylight. They and ε are means over polarisations. The film is free-standing and has that mean ε, and the sunlight is AM1.5G. The sphere is far smaller than the wavelength, and a value for a range is a mean over photon energy.", "The lowest plasmon is taken as the first energy at which ε₁ rises through zero with an ε₂ under 2, or under 5 if that zero is sharp."], "structure": {"cell": {"a": 4.012, "c": 12.062}, "sites": [["Sc", "2g", 0, 0, 0.34], ["Pd", "1c", 0.5, 0.5, 0], ["Pd", "2e", 0, 0.5, 0.5], ["Pd", "2h", 0.5, 0.5, 0.3347], ["Pd", "4i", 0, 0.5, 0.1739], ["Bi", "1a", 0, 0, 0]], "relaxed_in": "r²SCAN", "starting_structure": "a calculated one from the Alexandria database"}, "values": {"unscreened_plasma_energy_of_free_electrons_eV": 2.81, "least_unscreened_plasma_energy_over_polarisations_eV": 2.19, "polarisation_of_plasmon_and_onset": "across c", "lowest_plasmon_eV": null, "interband_onset_eV": null, "reflectance_percent": {"450 nm": 65, "550 nm": 58, "633 nm": 55, "650 nm": 55}, "permittivity_at_633_nm": {"ε1": 10, "ε2": 29}, "interband_ε2": {"0.5 eV": 56, "0.75 eV": 48, "1 eV": 38, "1.25 eV": 26, "1.5 eV": 22, "2 eV": 29, "3 eV": 14, "5 eV": 7.2}, "colour_CIELAB": {"L*": 81, "a*": -1, "b*": -5, "C*": 5}, "sunlight_absorbed_by_an_opaque_piece_percent": 42, "daylight_through_a_10_nm_film_percent": 14, "width_of_hyperbolic_range_eV": 0.0, "absorption_of_a_small_sphere_in_water_um2_per_um3": {"400 to 700 nm": 10, "700 to 1350 nm": 4.4}, "mean_interband_ε2_from_800_to_2500_nm": 37}, "ground_state": {"method": "r²SCAN", "program": "dft", "energy_above_hull_meV_per_atom": 0, "magnetic_order": "none"}, "notes_on_the_results": {"notes": ["The free electrons' plasma energy is 2.81 eV (3.1 across c and 2.2 along c). The plasmon is given for light polarised across c, where the crystal conducts best. That polarisation's ε₁ first rises through zero at 0.51 eV, but with an ε₂ of 49 that is too damped to count as a plasmon. That polarisation has no plasmon up to 24 eV.", "Up to 8 eV, the mean ε₂ of the transitions between bands has local peaks of 31 at 2.4 eV and 14 at 4.0 eV. For light polarised across c, the ε₂ of the transitions between bands is already over 1 at 0.3 eV, the lowest energy that is looked at, so no onset is given.", "At 633 nm, depending on the polarisation, it reflects 58% across c and 50% along c, a contrast of 8 points.", "The absorption of a small sphere of it in water has no strong, clear peak between 0.5 and 5 eV, but rises to 75 μm² per μm³ by 5 eV. The sphere's plasmon needs ε₁ near −3.5 and a small ε₂.", "From 0.93 eV to 1.51 eV, ε₁ is negative for one polarisation and positive for another, and that is the widest of several such stretches. But to count as hyperbolic it has to be larger in size than ε₂ in both, and no such range is 0.05 eV wide. Within that stretch it comes nearest at 1.16 eV, where ε is 8.2 + 27i across c and −8.1 + 36i along c."]}, "run_times": {"this_property": ["r²SCAN single point with independent-particle optics (12 atoms, 324 k-points, 162-point k-mesh for the optics, 215 bands, k·p interpolation between the k-points): 3.5 min on 4 vCPUs (AMD EPYC)."]}}